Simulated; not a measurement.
{"formula": "CuIn5Se4S4", "space_group": "P-42m", "property": "spin–orbit splittings at the band edges", "method": {"name": "r²SCAN with spin–orbit coupling", "program": "dft", "known_error": "In our tests on 11 semiconductors with no atom heavier than tellurium, r²SCAN's split-off energies were typically 5% under the measured ones (in Carrier and Wei, arXiv:cond-mat/0403409), while its gaps are usually too narrow, and its spin splittings have had only one test against measurement (Sakano et al., arXiv:1205.3005)."}, "notes": ["The bands, and so the gap, were made self-consistent with spin–orbit coupling, with no atom moved.", "The remaining notes are on the crystal's structure and ground state.", "r²SCAN+rVV10 puts Cu's and Ag's filled d levels too high, so such a compound's gap is typically 0.6 to 1.1 eV too narrow, and can close."], "caution": "Some of these results are doubtful; see the notes after them.", "structure": {"cell": {"a": 5.673, "c": 11.212}, "sites": [["Cu", "1a", 0, 0, 0], ["In", "1b", 0.5, 0.5, 0.5], ["In", "4m", 0, 0.5, 0.2256], ["Se", "4n", 0.2243, 0.2243, 0.3782], ["S", "4n", 0.2512, 0.2512, 0.8993]], "relaxed_in": "r²SCAN+rVV10", "starting_structure": "a calculated one, made by putting other elements into a structure from the Materials Project or the Crystallography Open Database and relaxing it with the learned potential PET-OMat"}, "values": {"r²SCAN_gap_without_the_coupling_eV": 0.62, "r²SCAN_gap_with_the_coupling_eV": 0.62, "valence_top_at": "Γ", "conduction_bottom_at": "Γ", "valence_spin_splitting_meV": 0, "valence_spin_splitting_coefficient_α_eV_Å": 0.07, "conduction_spin_splitting_meV": 0, "conduction_spin_splitting_coefficient_α_eV_Å": 0.09}, "measured": ["Measured on CuIn5S4Se4 (phase not stated): band gap 1.3 eV (film, spray pyrolysis).", "Measured on CuIn5S4Se4 (phase not stated): band gap 1.3 eV (film, spray-pyrolysed)."], "ground_state": {"method": "r²SCAN+rVV10", "program": "dft", "energy_above_hull_meV_per_atom": 32, "magnetic_order": "none"}, "notes_on_the_results": {"notes": ["r²SCAN's gap with the coupling, 0.62 eV, is well under HSE06's with spin–orbit coupling, 1.36, which can make the spin splittings many times too large.", "Without the coupling, the valence edge at Γ has three levels within 30 meV. With it, the second pair of levels there lies 27 meV lower than the first, and the third 46 meV lower. The closest fit to one threefold level has a split-off energy of 24 meV. That doesn't count as a value, since unrelated levels can fit so small an energy by chance.", "Without the coupling, the conduction edge isn't a threefold level that lies clear of the other bands, so it gets no split-off energy.", "Spins at the valence edge: the band's two branches lie within 1 meV of each other. Near Γ they part by 2αk, with a linear coefficient α of 0.07 eV Å across [0 0 1] and next to nothing along it. The spins turn the opposite way to k as k goes round the point, in Dresselhaus's pattern. Their component along any one axis makes up at most 50% of their squared length, with each direction of k weighted by its splitting squared. Rashba's pattern makes up 0% of the spins' squared length, with the same weights.", "Spins at the conduction edge: the band's two branches lie within 1 meV of each other. Near Γ they part by 2αk, with a linear coefficient α of 0.09 eV Å across [0 0 1] and next to nothing along it. The spins turn the opposite way to k as k goes round the point, in Dresselhaus's pattern. Their component along any one axis makes up at most 50% of their squared length, with each direction of k weighted by its splitting squared. Rashba's pattern makes up 0% of the spins' squared length, with the same weights."]}, "run_times": {"this_property": ["r²SCAN single point, 2 runs (14 atoms): 17 s (32 k-points) and 30 s (100 k-points) on 4 vCPUs (AMD EPYC).", "r²SCAN single point with band energies (14 atoms, 64 k-points, bands at 58 k-points): 21 s on 16 vCPUs (AMD EPYC).", "r²SCAN single point with band energies (14 atoms, 64 k-points, bands at 10 k-points): 28 s on 4 vCPUs (AMD EPYC).", "r²SCAN+SOC single point with band energies (14 atoms, 75 k-points, with a search for the band edges over many further k-points): 82 s on 16 vCPUs (AMD EPYC).", "Together these used 32 vCPU-minutes."]}}